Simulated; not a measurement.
{"formula": "IrSbS", "space_group": "P2_1/c", "property": "spin–orbit splittings at the band edges", "method": {"name": "r²SCAN with spin–orbit coupling", "program": "dft", "known_error": "In our tests on 11 semiconductors with no atom heavier than tellurium, r²SCAN's split-off energies were typically 5% under the measured ones (in Carrier and Wei, arXiv:cond-mat/0403409), while its gaps are usually too narrow, and its spin splittings have had only one test against measurement (Sakano et al., arXiv:1205.3005)."}, "notes": ["The bands, and so the gap, were made self-consistent with spin–orbit coupling, with no atom moved.", "The crystal has an inversion, which with time reversal keeps every level twofold, so no band's spins are split.", "Coordinates of k are in the reciprocal axes of the conventional cell."], "caution": "The crystal's structure or ground state is in some doubt; see the notes after the results.", "structure": {"cell": {"a": 6.26, "b": 6.072, "c": 6.267, "beta": 103.6}, "sites": [["Ir", "4e", 0.234, 0.0116, 0.2424], ["Sb", "4e", 0.3511, 0.6238, 0.1456], ["S", "4e", 0.1424, 0.1233, 0.8525]], "relaxed_in": "r²SCAN", "starting_structure": "a calculated one from the Alexandria database"}, "values": {"r²SCAN_gap_without_the_coupling_eV": 0.84, "r²SCAN_gap_with_the_coupling_eV": 0.84, "valence_top_at": "near k = (0.35, 0, −0.4)", "conduction_bottom_at": "zone-boundary point k = (0.5, 0.5, −0.5)", "valence_spin_splitting_meV": 0, "valence_spin_splitting_coefficient_α_eV_Å": 0, "conduction_spin_splitting_meV": 0, "conduction_spin_splitting_coefficient_α_eV_Å": 0}, "ground_state": {"method": "r²SCAN", "program": "dft", "energy_above_hull_meV_per_atom": 25, "magnetic_order": "none"}, "notes_on_the_results": {"notes": ["Without the coupling, neither edge is a threefold level that lies clear of the other bands, so no split-off energy is given.", "The remaining notes are on the crystal's structure and ground state.", "The crystal lies 25 meV per atom above another structure of this formula, one from the Materials Project in space group P2_13.", "Without spin–orbit coupling, a narrow gap in r²SCAN of a compound of Sb, Te, Hg or Tl can be too wide as well as too narrow."]}, "run_times": {"this_property": ["r²SCAN+SOC single point with band energies (12 atoms, 72 k-points, with a search for the band edges over many further k-points): 13 s on 16 vCPUs (AMD EPYC)."]}}